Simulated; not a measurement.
{"formula": "V7Ni", "space_group": "I4/mmm", "property": "Bader charges", "method": {"name": "r²SCAN, with Bader's analysis of the density", "program": "our DFT code", "known_error": "In our tests on over 100 crystals, our DFT code's and VASP's mean charges of an element differed by 0.01 e in the median, and by about 0.3 e at most, in perchlorates, where our DFT code's match a calculation with all the electrons."}, "notes": ["Sites are numbered by element in the order of the structure's list, and are given only where an element's atoms differ by 0.05 e or more.", "A Bader charge is not an oxidation state: in a salt it's usually smaller, and in an alloy it also counts how the atoms share the space.", "Our own script averages the atoms' charges, and gives any maximum of the density on a bond between two like atoms of a non-metal or metalloid to those atoms.", "Electrons between the atoms, as in an electride, count as an atom's unless the density has a maximum there."], "caution": "The crystal's structure or ground state is in some doubt; see the notes after the results.", "structure": {"cell": {"a": 4.164, "c": 11.834}, "sites": [["V", "2a", 0, 0, 0], ["V", "4e", 0, 0, 0.2457], ["V", "8g", 0, 0.5, 0.1255], ["Ni", "2b", 0, 0, 0.5]], "relaxed_in": "r²SCAN", "starting_structure": "a calculated one from the Alexandria database"}, "values": {"mean_charges_e": {"V": 0.19, "Ni": -1.31}, "charges_of_unlike_sites_e": {"V1": 0.16, "V2": 0.04, "V3": 0.27}, "mean_basin_volumes_Å3": {"V": 12.4, "Ni": 15.8}}, "ground_state": {"method": "r²SCAN", "program": "our DFT code", "energy_above_hull_meV_per_atom": 22, "magnetic_order": "antiferromagnetic", "kind_of_order_is_decided_in_this_method": false}, "notes_on_the_results": {"notes": ["The remaining notes are on the crystal's structure and ground state.", "The magnetic order is undecided, since the lowest states are too close to rank with confidence. Only some starts reach its moments, and DFT often gives such a metal moments that the real one lacks, so this one's may not be real."]}, "run_times": {"this_property": ["Our DFT code, r²SCAN single point with Bader charges (16 atoms, 576 k-points, spin-polarised): 2.6 min on 16 vCPUs (AMD EPYC)."]}}